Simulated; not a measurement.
{"formula": "BaCa3(CO3)4", "space_group": "R32", "property": "quasiparticle band gap", "method": {"name": "G₀W₀ from r²SCAN, without phonons or spin–orbit coupling, but for the values that name the coupling", "program": "dft", "known_error": "In our tests on 11 crystals to which it gave over 7 eV, G₀W₀ from r²SCAN missed the measured band gap by 0.45 eV on average and by up to 0.9, and was too wide in all five oxides and too narrow in three of four fluorides."}, "notes": ["For the gap with spin–orbit coupling, each band edge is moved as the coupling moves it in r²SCAN.", "Excitons absorb light below this gap: by some tens of meV in a covalent semiconductor, by up to several tenths of an eV in an oxide, and by 1 to 4 eV where molecular ions or separate groups, such as NO₂⁻ or VO₄³⁻, hold them.", "The DFT code gives the quasiparticle levels, and our own scripts extrapolate them in plane waves and k-points and interpolate them onto a denser mesh of k-points.", "Coordinates of k are in the reciprocal axes of the conventional cell."], "caution": "Some of these results are doubtful; see the notes after them.", "values": {"band_gap_eV": 8.16, "gap_type": "direct, or nearly so", "valence_top_at": "Γ", "conduction_bottom_at": "Γ", "least_direct_gap_eV": 8.16, "numerical_error_eV": 0.11, "quasiparticle_weight_at_valence_top": 0.8, "quasiparticle_weight_at_conduction_bottom": 0.87, "gap_between_the_same_states_in_r²SCAN_eV": 5.55, "gap_between_the_same_states_with_bare_exchange_eV": 15.4, "band_gap_with_spin_orbit_eV": 8.16, "least_direct_gap_with_spin_orbit_eV": 8.16}, "structure": {"cell": {"a": 10.248, "c": 8.893}, "sites": [["Ba", "3a", 0, 0, 0], ["Ca", "9d", 0.5388, 0, 0], ["C", "3b", 0, 0, 0.5], ["C", "9e", 0.4599, 0, 0.5], ["O", "9e", 0.5864, 0, 0.5], ["O", "9e", 0.8742, 0, 0.5], ["O", "18f", 0.003, 0.2089, 0.8165]], "relaxed_in": "r²SCAN", "starting_structure": "a calculated one from the Alexandria database"}, "ground_state": {"method": "r²SCAN", "program": "dft", "energy_above_hull_meV_per_atom": 21, "band_gap_eV": 5.41, "magnetic_order": "none"}, "notes_on_the_results": {"notes": ["Other k-points, in another valley or along a flat band, lie so near an edge in energy that whether the gap is direct is too close to tell. Taken at face value, the valence band is 0.05 eV lower at a point near k = (0, 0.08, 0.37) than at Γ.", "In r²SCAN the conduction-band bottom lies elsewhere, at a point near k = (0, 0, 0.6). G₀W₀ puts the band there 0.33 eV above its own bottom.", "On 27 k-points, with the screening and the empty bands cut off at 100 eV, G₀W₀'s gap is an unconverged 7.44 eV. Extrapolating the mesh, from 16 and 27 points, changes that by 0.00 eV. Extrapolating the basis, by runs with harder PAW files and cutoffs of up to 260 eV on a coarser mesh, and by a remainder that is fitted to higher cutoffs in small cells, changes it by +0.72 eV. The numerical error is about ±0.11 eV, mostly from the basis.", "Leaving out phonons usually makes so wide a gap wider than the real one, but G₀W₀ itself can fall short here, and the two errors then partly cancel: against measured gaps with the phonons' narrowing removed, G₀W₀ from r²SCAN was 0.3 eV too narrow in MgO and 0.9 in LiF.", "Spin–orbit coupling changes r²SCAN's gap by under 0.02 eV."]}, "run_times": {"this_property": ["G₀W₀@r²SCAN quasiparticle energies with their ground state, 4 runs (20 atoms): from 15 s (4 k-points, 676 bands, 100 eV screening cutoff) to 99 s (4 k-points, 1,362 bands, 165 eV screening cutoff) on 4 vCPUs (Intel Xeon), summing to 3.4 min.", "G₀W₀@r²SCAN quasiparticle energies with their ground state, 2 runs (20 atoms): 31 s (3×3×3 k-mesh, 676 bands, 100 eV screening cutoff) and 47 s (4 k-points, 2,631 bands, 260 eV screening cutoff) on 16 vCPUs (Intel Xeon).", "r²SCAN single point with band energies, 2 runs (20 atoms, 54 k-points): 13 s (bands at 7 k-points) and 18 s (bands at 3 k-points) on 4 vCPUs (Intel Xeon).", "r²SCAN+SOC single point with band energies (20 atoms, 54 k-points, with a search for the band edges over many further k-points): 30 s on 16 vCPUs (Intel Xeon).", "Together these used 44 vCPU-minutes."]}}